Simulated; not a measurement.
{"formula": "MgHg2CdTe4", "space_group": "I-42m", "property": "surface energy and band edges", "of": {"face": "(1 0 2)", "termination": "MgHg2CdTe4, with MgHg2CdTe4 at 2.30 Å beneath it as cut"}, "method": {"name": "r²SCAN+rVV10 on a slab, with HSE06 for the band edges that are marked so", "program": "dft", "known_error": "In our tests on ten faces, ionisation energies were on average 0.4 eV off in HSE06 and 0.8 in r²SCAN, and up to 1.1 and 1.7 too low (MgO), and seven faces' affinities 0.3 and 0.4 eV off on average, and up to 0.9 and 1.2; the surface energy is untested."}, "notes": ["The cut breaks 3.3 Hg–Te (2.83 Å), 1.7 Cd–Te (2.82 Å) and 1.7 Mg–Te (2.78 Å) bonds per nm², for the two new faces together.", "The slab is bare and stoichiometric. A learned potential (PET-OMat) chose its cut and starting positions, from which r²SCAN+rVV10 relaxed it, with its middle held. A reconstruction may have been missed.", "The remaining notes are on the crystal's structure and ground state.", "The ground state's two gaps alone don't show whether spin–orbit coupling has inverted the bands.", "Without spin–orbit coupling, a narrow gap in r²SCAN+rVV10 of a compound of Sb, Te, Hg or Tl can be too wide as well as too narrow.", "With spin–orbit coupling a gap in r²SCAN+rVV10 is usually too narrow, unless the bands are inverted, so it needn't be nearer the real one than the gap without."], "caution": "Some of these results are doubtful; see the notes after them.", "structure": {"cell": {"a": 6.513, "c": 12.954}, "sites": [["Mg", "2a", 0, 0, 0], ["Hg", "4d", 0, 0.5, 0.25], ["Cd", "2b", 0, 0, 0.5], ["Te", "8i", 0.2475, 0.2475, 0.1231]], "relaxed_in": "r²SCAN+rVV10", "starting_structure": "a calculated one from the Alexandria database", "slab": {"atoms": 64, "thickness_A": 18.4, "surface_cell": {"a": 6.51, "b": 18.37, "gamma": 90.0}}}, "values": {"surface_energy_J_per_m2": 0.33, "ionisation_energy_eV": 5.43, "electron_affinity_eV": 4.71, "ionisation_energy_hse06_eV": 5.64, "electron_affinity_hse06_eV": 4.53, "gap_at_face_eV": 0.72, "tensile_surface_stress_averaged_over_directions_N_per_m": 0.3, "outer_atoms_move_out_from_slab_middle_A": {"Te": 0.24, "Hg": -0.6, "Mg": -0.6, "Cd": -0.62}}, "ground_state": {"method": "r²SCAN+rVV10", "program": "dft", "energy_above_hull_meV_per_atom": 11, "magnetic_order": "none"}, "notes_on_the_results": {"notes": ["The values leave out spin–orbit coupling, which takes the crystal's gap from 0.72 to 0.48 eV, and can move both band edges. If it inverts the bands, the real face may have states that cross the gap."]}, "run_times": {"this_property": ["The learned potential PET-OMat, first guess at the structure, which DFT may not use (8 atoms): 7 s on 4 vCPUs (Intel Xeon).", "The learned potential PET-OMat, screening and relaxations of candidate slabs, 3 runs (at most 128 atoms): from 35 s (1 face) to 4.3 min (13 faces) on 16 vCPUs (AMD EPYC), summing to 5.5 min.", "r²SCAN+rVV10 relaxation in a fixed cell (16 atoms, 16 k-points, cell with vacuum, 6 steps): 44 s on 4 vCPUs (AMD EPYC 9R45).", "r²SCAN+rVV10 relaxation in a fixed cell, 3 runs (cell with vacuum): from 66 s (24 atoms, 16 k-points, 5 steps) to 3.0 min (64 atoms, 8 k-points, 6 steps) on 16 vCPUs (AMD EPYC), summing to 5.5 min.", "r²SCAN+rVV10 relaxation in a fixed cell, 2 runs (cell with vacuum): 5 s (24 atoms, 9 k-points, 4 steps) and 6 s (40 atoms, 8 k-points, 7 steps) on one H100 GPU.", "r²SCAN+rVV10 single point, 7 runs: from 18 s (8 atoms, 128 k-points) to 2.4 min (40 atoms, 10 k-points, cell with vacuum) on 4 vCPUs, summing to 6.0 min.", "r²SCAN+rVV10 single point, 5 runs (cell with vacuum): from 16 s (24 atoms, 25 k-points) to 2.4 min (64 atoms, 10 k-points) on 16 vCPUs (AMD EPYC), summing to 4.3 min.", "r²SCAN+rVV10 single point (40 atoms, 16 k-points, cell with vacuum): 5 s on one H100 GPU.", "r²SCAN+rVV10 single point with band energies, 3 runs (cell with vacuum): from 30 s (24 atoms, 25 k-points, bands at 16 k-points) to 3.1 min (64 atoms, 10 k-points, bands at 10 k-points) on 16 vCPUs (AMD EPYC), summing to 5.1 min.", "r²SCAN+rVV10 single point with band energies (8 atoms, 75 k-points, bands at 1 k-point): 7 s on 4 vCPUs (Intel Xeon 6975P-C).", "HSE06 single point (8 atoms, 75 k-points): 29 s on 16 vCPUs (Intel Xeon).", "HSE06 single point, 2 runs (9 k-points, cell with vacuum): 5.9 min (16 atoms) and 15 min (24 atoms) on 16 vCPUs (AMD EPYC).", "HSE06 single point (40 atoms, 3 k-points, cell with vacuum): 17 min on 32 vCPUs (AMD EPYC).", "Together these used 21 vCPU-hours and 16 s of an H100.", "These runs were for 3 cuts of its faces together."]}}